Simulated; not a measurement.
{"formula": "RbMnF4", "space_group": "P2_1/c", "property": "magnetocrystalline anisotropy and orbital moments", "method": {"name": "r²SCAN with spin–orbit coupling, in the projected form, by second variation, without the spins' canting", "program": "dft", "known_error": "Our tests hardly cover such a crystal, and so don't give its error. r²SCAN has no unique form for spins that can tilt. On 60 random magnets with small cells, in the DFT code but with older PAW data and coarser k-meshes, the spin–orbit part in its multicollinear form, which we trust less, differed from the projected form's by a median of 21%, and had the other sign for 6."}, "notes": ["These values belong to the calculated collinear order, which may well not be the real one, and another order would have others.", "The anisotropy is for 0 K, and includes the dipolar energy. We haven't tested the orbital moments against measurements.", "An element's sites are numbered as they come in the structure.", "The remaining notes are on the crystal's structure and ground state.", "In our tests on five chlorides and bromides, the gap in r²SCAN with a U was up to 1.5 eV too narrow. We have tested no fluoride, whose gap may be several eV too narrow.", "r²SCAN+U can choose the wrong magnetic order, or give one to a crystal that really has none."], "caution": "Some of these results are doubtful; see the notes after them.", "values": {"anisotropy_constant_MJ_per_m3": 0.015, "anisotropy_energy_meV_per_magnetic_atom": 0.0088, "hard_axis": "[1 0 0.09]", "direction_is_clear_of_the_known_error": false, "spin_magnetisation_T": 0.51, "orbital_moments_μB": {"spins along [−0.13 0 1]": {"Mn1": -0.023, "Mn2": -0.006}, "spins along b": {"Mn1": -0.006, "Mn2": -0.022}}}, "structure": {"cell": {"a": 6.018, "b": 7.799, "c": 7.845, "beta": 90.85}, "sites": [["Rb", "4e", 0.4819, 0.2051, 0.247], ["Mn", "2a", 0, 0, 0], ["Mn", "2c", 0, 0, 0.5], ["F", "4e", 0.08, 0.515, 0.2329], ["F", "4e", 0.0997, 0.2305, 0.0014], ["F", "4e", 0.2857, 0.5533, 0.9473], ["F", "4e", 0.2848, 0.5668, 0.5461]], "relaxed_in": "r²SCAN+U (U = 1.7 eV on Mn)", "starting_structure": "a measured one from the Crystallography Open Database"}, "ground_state": {"method": "r²SCAN+U", "program": "dft", "energy_above_hull_meV_per_atom": 0, "magnetic_order": "ferromagnetic", "kind_of_order_is_decided_in_this_method": false}, "notes_on_the_results": {"notes": ["These values may be far off, even in sign, since it is an insulator whose Mn has 4 of one spin's d orbitals, and none of the other's, over 80% full.", "Spin–orbit coupling is added to the collinear state by second variation. In r²SCAN the spin moments within atomic spheres are Mn1 3.23, Mn2 3.24, F1 0.05, F2 0.05 μB. This calculation leaves out the U, so its moments and gap differ from the ground state's. Without spin–orbit coupling, and on a rough k-mesh, the gap is about 1.6 eV.", "The easiest direction comes out as [−0.13 0 1]. Spins along b cost 0.009 meV per magnetic atom more, and along [1 0 0.09], the hardest, 0.433. The barrier between the first two is K = 0.015 MJ/m³, to within about 0.001 from the k-points and their smearing. K is less than semilocal functionals usually miss by in an insulator, so which direction is easier isn't settled.", "In meV per magnetic atom, the energy along b less that along [−0.13 0 1] is made of +0.0092 from spin–orbit coupling in second variation and −0.0004 from the dipolar fields between the atoms (without a sample's shape). Half the change in each element's spin–orbit energy is Rb +0.0001, Mn +0.0106, F −0.0015. That splits what two elements cause together equally between them, and would add up to the first part if second order were exact.", "Orbital moments are means over a site's atoms, projected on orthogonalised (Löwdin) atomic orbitals, in second variation, and positive where parallel to the atom's spin.", "The anisotropy field 2|K|/M would be 0.076 T and the hardness 0.27, but no field, magnetic hardness or energy product is given as a value, since K's sign isn't settled.", "The dipolar part is summed over the spin density of the run without spin–orbit coupling. It leaves out each atom's field on itself, taking an atom to be all the points that lie nearest to it. With touching spheres as the atoms, it would be −0.0010 meV per magnetic atom, in place of −0.0004.", "In its projected form, r²SCAN sees the spin density only along the direction that is being tested, so a tilt of the spins away from that direction has no exchange field. Symmetry lets the spins cant when they lie along some of these directions. The projected form leaves out the energy of that canting, which can exceed the whole anisotropy, and reverse its sign. Second variation in the multicollinear form, which includes canting but can also give an ion a false anisotropy, above all one of spin ½, would make the whole energy along b less that along [−0.13 0 1] +0.0087 meV per magnetic atom, in place of +0.0088.", "The finest k-mesh has 288 points, with a smearing of 0.05 eV. The directions are compared by their free energies at that smearing. The PAW data and the cutoff, of 627 eV, are the defaults of the DFT code.", "The remaining notes are on the crystal's structure and ground state.", "The magnetic order is undecided, since the lowest states are too close to rank with confidence."]}, "run_times": {"this_property": ["r²SCAN single point (24 atoms, 36 k-points, spin-polarised): 31 s on 4 vCPUs (Intel Xeon).", "NumPy and SciPy, dipolar sum over the spin density: 29 s on 4 vCPUs (Intel Xeon).", "r²SCAN single point with force-theorem magnetic anisotropy, continued from the converged state, 2 runs (24 atoms, 36 k-points, 288-point k-mesh for the non-self-consistent bands, spin-polarised): 6.8 to 8.7 min each on 4 vCPUs (Intel Xeon).", "Together these used 66 vCPU-minutes."]}}